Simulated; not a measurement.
{"formula": "YRhGa", "space_group": "Pnma", "property": "optical response and colour of a metal", "method": {"name": "r²SCAN", "program": "dft", "known_error": "In our tests on 21 metals, its reflectance near 633 nm missed the measured one by 4 percentage points in the median, but by 19 to 28 in copper, TiN and AuAl₂, and in an earlier test by 38 in VN."}, "notes": ["The spectrum is that of independent particles, without local fields or spin–orbit coupling. The free electrons' damping isn't calculated, but taken as 0.1 eV. The transitions between bands are smeared by 0.1 eV, and their lifetimes, which would smooth peaks and dips, are left out.", "A reflectance is a flat surface's at normal incidence, and the colour is that of its mirror reflection in daylight. They and ε are means over polarisations. The film is free-standing and has that mean ε, and the sunlight is AM1.5G. The sphere is far smaller than the wavelength, and a value for a range is a mean over photon energy.", "The lowest plasmon is taken as the first energy at which ε₁ rises through zero with an ε₂ under 2, or under 5 if that zero is sharp. The strongest peak of energy loss can lie far higher. Over 8 eV ε₁ often grazes zero, so the plasmon can be many eV wide, and another zero could have counted. Its energy hasn't been tested against measurement.", "The remaining notes are on the crystal's structure and ground state.", "A crystal with this formula and space group has been made, but this one began from another, predicted structure, and needn't have the same arrangement of atoms."], "caution": "The crystal's structure or ground state is in some doubt; see the notes after the results.", "structure": {"cell": {"a": 7.094, "b": 4.484, "c": 7.154}, "sites": [["Y", "4c", 0.0158, 0.25, 0.1947], ["Rh", "4c", 0.3414, 0.25, 0.9336], ["Ga", "4c", 0.1984, 0.25, 0.6039]], "relaxed_in": "r²SCAN", "starting_structure": "a calculated one from the Open Quantum Materials Database"}, "values": {"unscreened_plasma_energy_of_free_electrons_eV": 3.03, "least_unscreened_plasma_energy_over_polarisations_eV": 2.56, "polarisation_of_plasmon_and_onset": "along b", "lowest_plasmon_eV": 14.38, "interband_onset_eV": null, "reflectance_percent": {"450 nm": 49, "550 nm": 51, "633 nm": 49, "650 nm": 50}, "permittivity_at_633_nm": {"ε1": 3.2, "ε2": 18}, "interband_ε2": {"0.5 eV": 40, "0.75 eV": 41, "1 eV": 30, "1.25 eV": 26, "1.5 eV": 21, "2 eV": 17, "3 eV": 12, "5 eV": 7.0}, "colour_CIELAB": {"L*": 76, "a*": -1, "b*": 2, "C*": 2}, "sunlight_absorbed_by_an_opaque_piece_percent": 46, "daylight_through_a_10_nm_film_percent": 25, "width_of_hyperbolic_range_eV": 0.0, "absorption_of_a_small_sphere_in_water_um2_per_um3": {"400 to 700 nm": 16, "700 to 1350 nm": 5.9}, "mean_interband_ε2_from_800_to_2500_nm": 31}, "ground_state": {"method": "r²SCAN", "program": "dft", "energy_above_hull_meV_per_atom": 0, "magnetic_order": "none"}, "notes_on_the_results": {"notes": ["The free electrons' plasma energy is 3.03 eV (2.6 along a, 3.4 along b and 3.1 along c). The plasmon is given for light polarised along b, where the crystal conducts best. That polarisation's ε₁ first rises through zero at 1.15 eV, but with an ε₂ of 18 that is too damped to count as a plasmon. The lowest zero that is sharp, or has little loss, is the plasmon at 14.38 eV.", "For light polarised along b, the ε₂ of the transitions between bands is already over 1 at 0.3 eV, the lowest energy that is looked at, so no onset is given. A clear window, in which it stays under 1 just above the plasmon, is looked for only where the plasmon lies under 5 eV.", "At 633 nm, by axis, ε is −1.4 + 16i along a, 6.6 + 18i along b and 4.5 + 19i along c. Depending on the polarisation, it reflects 52% along a, 47% along b and 50% along c, a contrast of 5 points.", "The absorption of a small sphere of it in water has no strong, clear peak between 0.5 and 5 eV, but rises to 69 μm² per μm³ by 5 eV. The sphere's plasmon needs ε₁ near −3.5 and a small ε₂.", "From 0.44 eV to 2.30 eV, ε₁ is negative for one polarisation and positive for another, and that is the widest of several such stretches. But to count as hyperbolic it has to be larger in size than ε₂ in both, and no such range is 0.05 eV wide. Within that stretch it comes nearest at 0.57 eV, where ε is 18 + 30i along a, −26 + 44i along b and 4.6 + 57i along c.", "The remaining notes are on the crystal's structure and ground state.", "Learned potentials relaxed some other structures of this formula and put them higher, and DFT didn't calculate them, so one may still be lower."]}, "run_times": {"this_property": ["r²SCAN single point with independent-particle optics (12 atoms, 240 k-points, 60-point k-mesh for the optics, 191 bands, k·p interpolation between the k-points): 2.6 min on 4 vCPUs (Intel Xeon)."]}}